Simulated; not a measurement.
{"formula": "SrCeO3", "space_group": "Pnma", "property": "Seebeck coefficient against doping and temperature", "of": {"carriers": "holes"}, "method": {"name": "Boltzmann equation at a constant relaxation time, on r²SCAN's bands with spin–orbit coupling", "program": "The DFT code and BoltzTraP2 26.3.1", "known_error": "In our only tests with gaps over 1 eV in r²SCAN, on three oxides and TiCoSb, whose gaps reach 2.2 eV, it fell short of all 14 measured coefficients, typically by a third. Our checks add no k-points between the lines that a note describes, so a value can occasionally be off by several times what they show, above all where many bands cross near an edge, as in a supercell."}, "notes": ["Each mass is that of one parabolic band with as many holes and the same conductivity or Seebeck coefficient.", "The values without an axis are for grains of all orientations side by side.", "While one sign of carrier conducts, the coefficient depends on how the relaxation time changes with energy, and not on its length. The second set of values has scattering in proportion to the density of states, which in doped crystals missed measurements by more, nearly always falling short, and sometimes had the wrong sign.", "Doping only moves the Fermi level in the static crystal's bands, which is crude at 10²¹ per cm³. Phonon drag and polarons are left out, and whether the crystal can be so doped or so heated isn't calculated.", "The remaining notes are on the crystal's structure and ground state.", "The gap in r²SCAN is typically 20 to 30% too narrow, by our tests."], "caution": "Some of these results are doubtful; see the notes after them.", "structure": {"cell": {"a": 6.172, "b": 8.599, "c": 6.008}, "sites": [["Sr", "4c", 0.0479, 0.25, 0.4864], ["Ce", "4a", 0, 0, 0], ["O", "4c", 0.4542, 0.25, 0.6083], ["O", "8d", 0.2015, 0.5585, 0.7009]], "relaxed_in": "r²SCAN", "starting_structure": "a calculated one from the Materials Project"}, "values": {"net_doping_per_cm3": [1e+18, 1e+19, 1e+20, 1e+21], "seebeck_coefficient_microvolt_per_K": {"300 K": [666, 469, 283, 133], "600 K": [788, 590, 393, 207], "900 K": [839, 641, 443, 249]}, "seebeck_coefficient_with_scattering_by_density_of_states_microvolt_per_K": {"300 K": [547, 350, 170, 62], "600 K": [685, 487, 293, 125], "900 K": [759, 561, 364, 180]}, "seebeck_coefficient_by_axis_microvolt_per_K": {"a": {"300 K": [685, 489, 304, 150], "600 K": [805, 607, 410, 220], "900 K": [849, 651, 453, 257]}, "b": {"300 K": [642, 446, 260, 120], "600 K": [778, 579, 384, 204], "900 K": [840, 642, 444, 253]}, "c": {"300 K": [669, 472, 284, 128], "600 K": [780, 582, 385, 198], "900 K": [829, 631, 433, 239]}}, "conductivity_over_relaxation_time_1e18_per_ohm_m_s": {"300 K": [0.0093, 0.093, 0.9, 8.2], "600 K": [0.0074, 0.074, 0.73, 6.8], "900 K": [0.006, 0.059, 0.59, 5.6]}, "conductivity_over_relaxation_time_by_axis_1e18_per_ohm_m_s": {"a": {"300 K": [0.0079, 0.079, 0.78, 8.2], "600 K": [0.0074, 0.074, 0.74, 7.3], "900 K": [0.0064, 0.064, 0.64, 6.2]}, "b": {"300 K": [0.0085, 0.085, 0.79, 6.2], "600 K": [0.0058, 0.058, 0.57, 5.1], "900 K": [0.0046, 0.046, 0.45, 4.3]}, "c": {"300 K": [0.012, 0.12, 1.1, 10], "600 K": [0.009, 0.09, 0.89, 8.2], "900 K": [0.0069, 0.069, 0.69, 6.4]}}, "fermi_level_below_the_valence_band_top_eV": {"300 K": [-0.12, -0.06, 0.0, 0.09], "600 K": [-0.33, -0.21, -0.09, 0.05], "900 K": [-0.56, -0.38, -0.2, -0.01]}, "conductivity_mass_in_electron_masses": {"300 K": [3.0, 3.0, 3.1, 3.4], "600 K": [3.8, 3.8, 3.8, 4.1], "900 K": [4.7, 4.7, 4.8, 5.0]}, "seebeck_mass_in_electron_masses": {"300 K": [3.8, 3.8, 4.1, 5.2], "600 K": [4.9, 4.9, 4.9, 5.1], "900 K": [4.8, 4.8, 4.9, 4.8]}, "highest_power_factor_over_relaxation_time_1e10_W_per_m_K2_s": {"300 K": 15, "600 K": 29, "900 K": 35}, "doping_at_that_power_factor_per_cm3": {"300 K": 1e+21, "600 K": 1e+21, "900 K": 1e+21}, "seebeck_coefficient_at_that_power_factor_microvolt_per_K": {"300 K": 133, "600 K": 207, "900 K": 249}, "gap_of_these_bands_eV": 2.39}, "ground_state": {"method": "r²SCAN", "program": "dft", "energy_above_hull_meV_per_atom": 21, "magnetic_order": "none"}, "notes_on_the_results": {"notes": ["The bands have a gap of 2.39 eV, against a gap of 2.58 eV without spin–orbit coupling. r²SCAN puts empty f bands too low and filled ones too high, so these results would be unreliable if the narrow f bands of Ce lay near a band edge, which this calculation doesn't tell.", "Within 0.3 eV of their top, the valence bands have maxima at Γ (one valley), at Γ (one valley, 0.05 eV lower), at the zone-boundary point k = (0, 0.5, 0) (one valley, 0.10 eV lower), at Γ (one valley, 0.13 eV lower) and further off at other points. Here k is in the reciprocal axes of the conventional cell. Valleys with a barrier of under 15 meV between them count as one. Where two bands cross, the interpolation can make the crossing look like a valley.", "The sums count the calculated bands' states within 1.2 eV of the band edges, with BoltzTraP2's limit on the Fermi function's argument (fd._FD_XMAX) set to 60. For the second set, our script finds the mean squared velocity at each energy in bins of 0.005 meV, on up to eight randomly shifted k-meshes.", "BoltzTraP2 interpolated the bands from 252 k-points that symmetry leaves distinct, and misses further points near the edges by about 1 meV. The crystal's lattice planes lie up to 8.6 Å apart, so each k-point near a band edge was put on a line of 12 across the zone, at right angles to those planes. As a check, the sums were repeated with lines of half as many, and with a Fourier series that is smoother from one line to the next, each time with other random shifts. That changes the given tables of Seebeck coefficients and conductivities by 2% or less, with a coefficient's size taken as at least 86 μV/K and at most 500.", "The highest power factor is sought among the dopings of 10¹⁷ to 10²¹ per cm³ that give the coefficient the carriers' own sign, and leave the Fermi level within 0.5 eV of the gap. At 300, 600 and 900 K it is still rising at one of those limits.", "The remaining notes are on the crystal's structure and ground state.", "Learned potentials relaxed some other structures of this formula and put them higher, and DFT didn't calculate them, so one may still be lower."]}, "run_times": {"this_property": ["r²SCAN+SOC single point with band energies (20 atoms, 36 k-points, bands at 32 k-points): 8.7 min on 4 vCPUs (AMD EPYC).", "r²SCAN+SOC single point with band energies (20 atoms, 36 k-points, bands at 66 k-points): 12 s on one H100 GPU.", "r²SCAN+SOC single point with band energies (20 atoms, 36 k-points, bands at 184 k-points): 14 min on 16 vCPUs (Intel Xeon).", "BoltzTraP2, band interpolation and Boltzmann transport, 3 runs (20 atoms, 46 bands): from 25 s (132 irreducible k-points) to 37 s (252 irreducible k-points) on 4 vCPUs (AMD EPYC), summing to 94 s.", "BoltzTraP2, band interpolation and search for valleys (20 atoms, 46 bands, 74 irreducible k-points): 2 s on 4 vCPUs (AMD EPYC).", "Together these used 4.5 vCPU-hours and 12 s of an H100."]}}